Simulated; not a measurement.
{"formula": "Gd2Si2O7", "space_group": "P2_1/c", "property": "Bader charges", "method": {"name": "r²SCAN, with Bader's analysis of the density", "program": "our DFT code", "known_error": "In our tests on over 100 crystals, our DFT code's and VASP's mean charges of an element differed by 0.01 e in the median, and by about 0.3 e at most, in perchlorates, where our DFT code's match a calculation with all the electrons."}, "notes": ["Sites are numbered by element in the order of the structure's list, and are given only where an element's atoms differ by 0.05 e or more.", "A Bader charge is not an oxidation state: in a salt it's usually smaller, and in an alloy it also counts how the atoms share the space.", "Our own script averages the atoms' charges, and gives any maximum of the density on a bond between two like atoms of a non-metal or metalloid to those atoms.", "The remaining notes are on the crystal's structure and ground state.", "The measured crystal that matches it was made under high pressure, and may be only metastable at normal pressure.", "A real form can lie above another if it is made at high pressure or temperature. DFT can also misrank two forms, as r²SCAN puts rutile above anatase, and hcp Co above bcc.", "The gap in r²SCAN is typically 20 to 30% too narrow, by our tests.", "r²SCAN can choose the wrong magnetic order, or give one to a crystal that really has none."], "caution": "The crystal's structure or ground state is in some doubt; see the notes after the results.", "structure": {"cell": {"a": 6.561, "b": 6.658, "c": 12.551, "beta": 107.79}, "sites": [["Gd", "4e", 0.0284, 0.1084, 0.3624], ["Gd", "4e", 0.3483, 0.1783, 0.1545], ["Si", "4e", 0.2098, 0.5766, 0.3894], ["Si", "4e", 0.3967, 0.674, 0.085], ["O", "4e", 0.0033, 0.7217, 0.3328], ["O", "4e", 0.1619, 0.108, 0.9601], ["O", "4e", 0.2241, 0.0113, 0.5487], ["O", "4e", 0.2901, 0.6685, 0.6505], ["O", "4e", 0.2972, 0.5092, 0.2873], ["O", "4e", 0.3742, 0.0901, 0.341], ["O", "4e", 0.4074, 0.7167, 0.4683]], "relaxed_in": "r²SCAN", "starting_structure": "a measured one from the Crystallography Open Database"}, "values": {"mean_charges_e": {"Gd": 2.26, "Si": 3.31, "O": -1.59}, "charges_of_unlike_sites_e": {"O1": -1.58, "O2": -1.56, "O3": -1.57, "O4": -1.57, "O5": -1.58, "O6": -1.58, "O7": -1.69}, "mean_basin_volumes_Å3": {"Gd": 14.2, "Si": 2.7, "O": 13.8}}, "ground_state": {"method": "r²SCAN", "program": "our DFT code", "energy_above_hull_meV_per_atom": 12, "magnetic_order": "ferrimagnetic", "kind_of_order_is_decided_in_this_method": false}, "notes_on_the_results": {"notes": ["The remaining notes are on the crystal's structure and ground state.", "The crystal lies 12 meV per atom above another structure of this formula, a measured one (COD 8103805) in space group P-1.", "The magnetic order is undecided, since the lowest states are too close to rank with confidence. Its opposed Gd moments are equal, as in an antiferromagnet, and it counts as ferrimagnetic only because no symmetry relates their sites."]}, "run_times": {"this_property": ["Our DFT code, r²SCAN single point with Bader charges (44 atoms, 72 k-points, spin-polarised): 1.7 min on 16 vCPUs (AMD EPYC)."]}}